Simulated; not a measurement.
{"formula": "ZnBeTe2", "space_group": "Pna2_1", "property": "Pockels effect", "method": {"name": "r²SCAN perturbation theory for χ⁽²⁾, the Raman tensors and the Born charges, and r²SCAN+rVV10 finite displacements for the vibrations at Γ, in a clamped cell at 0 K and at low optical frequency", "program": "The DFT code, with our own scripts for combining those by Veithen, Gonze and Ghosez's formula", "known_error": "In our tests on ten bulk crystals with gaps over 1.5 eV in r²SCAN, a main entry was typically 16% from the measured one and 0.6 to 1.3 times it, but three or four times off against films of AlN and GaN, and other entries were rougher."}, "notes": ["r is in Voigt's notation, with x, y and z along a, b and c. Symmetry gives the entries that aren't listed, and all change sign in the inverted crystal.", "Each largest value is over all polarisations of the light and directions of the field. The field's sense, which isn't given, is the one that makes r positive, and its parts' signs follow that.", "A field E changes the refractive index n by −n³rE/2.", "The values leave out spin–orbit coupling.", "The remaining notes are on the crystal's structure and ground state.", "The gap in r²SCAN+rVV10 is typically 20 to 30% too narrow, by our tests.", "With spin–orbit coupling a gap in r²SCAN+rVV10 is usually too narrow, so it needn't be nearer the real one than the gap without."], "structure": {"cell": {"a": 7.128, "b": 8.268, "c": 6.81}, "sites": [["Zn", "4a", 0.0863, 0.1241, 0], ["Be", "4a", 0.0787, 0.6257, 0.0017], ["Te", "4a", 0.071, 0.6132, 0.6414], ["Te", "4a", 0.0955, 0.1368, 0.6142]], "relaxed_in": "r²SCAN+rVV10", "starting_structure": "a calculated one from the Alexandria database"}, "values": {"largest_r_pm_per_V": 2.24, "largest_n3r_pm_per_V": 45.5, "largest_n3r_over_the_permittivity_along_the_field_pm_per_V": 4.79, "of_the_largest_r": {"light_polarised": "along c", "field": "along c", "electrons_part_pm_per_V": 2.5, "ions_part_pm_per_V": -0.26, "clamped_permittivity_along_the_field": 9.49, "vibrations_that_give_most": [{"frequency_cm-1": 105, "part_pm_per_V": 0.31, "kinetic_energy": "79% on Te and 18% on Zn"}, {"frequency_cm-1": 442, "part_pm_per_V": -0.27, "kinetic_energy": "96% on Be"}, {"frequency_cm-1": 185, "part_pm_per_V": -0.2, "kinetic_energy": "56% on Zn and 44% on Te"}]}, "r_pm_per_V": {"r33": 2.24, "r23": -1.04, "r42": -0.85, "r51": -0.83, "r13": -0.8}, "electrons_parts_pm_per_V": {"r33": 2.5, "r23": -0.86, "r42": -0.85, "r51": -0.78, "r13": -0.8}, "ions_parts_pm_per_V": {"r33": -0.26, "r23": -0.18, "r42": -0.01, "r51": -0.05, "r13": 0.01}, "refractive_indices_for_light_polarised": {"along a": 2.68, "along b": 2.701, "along c": 2.727}}, "ground_state": {"method": "r²SCAN+rVV10", "program": "dft", "energy_above_hull_meV_per_atom": 10, "magnetic_order": "none"}, "notes_on_the_results": {"notes": ["The electrons' response keeps r²SCAN's own gap, which is about 2.3 eV on its k-mesh, though a mesh can miss the band edges. The cell is clamped, as above its acoustic resonances, so the part that a piezoelectric strain adds is left out.", "The product n³r is largest for about the same light and field as r.", "The ratio of n³r to the clamped permittivity along the field is largest for about the same light and field as r."]}, "run_times": {"this_property": ["r²SCAN DFPT Raman tensors and χ⁽²⁾ with their ground state (16 atoms, 48 k-points, 150-point k-mesh for the density and further k-points of its own for the field's response): 27 min on 16 vCPUs (Intel Xeon).", "r²SCAN+rVV10 finite-difference Γ-point phonons with their ground state (16 atoms, 36 k-points): 1.8 min on 16 vCPUs (AMD EPYC).", "r²SCAN DFPT permittivity and Born charges with their ground state (16 atoms, 36 k-points, 100-point k-mesh for the density and further k-points of its own for the field's response): 2.2 min on 16 vCPUs (Intel Xeon).", "Together these used 8.3 vCPU-hours."]}}